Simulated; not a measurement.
{"film": "amorphous Si₄O₅N₂", "guest": "Ca", "charge": "0", "method": "Plane-wave PAW DFT in our DFT code, at Γ, in fixed periodic cells with one added atom of the guest. Many starts were proposed by a learned potential, and r²SCAN found every structure here, with a cutoff of 330 eV, coarse grids and a held total spin. Energies are single points at those structures, with a free spin and the program's search for lower electronic states, in r²SCAN, r²SCAN+rVV10 and PBEsol at 570 eV, and in HSE06 and DD-PBE0 at 510 eV. (The cutoffs are smooth, and the program's warnings quote their upper ends, 10% higher.) Another method may prefer another site, spin or path than r²SCAN's. DD-PBE0 is PBE0 with 1/ε∞ of exact exchange, here 0.39. A full shell with a wide gap was tested for a magnetic state only in r²SCAN. There is no spin–orbit coupling, and no thermal or zero-point term. A cell's highest filled and lowest empty Kohn–Sham levels are given where they lie at the guest, shifted for its images, which can put them outside the gap.", "cells": "The film is modelled by 6 periodic cells, with no surface, which were chosen from 32 for a low energy, a wide gap and few dangling bonds. First learned NEP potentials quenched them from the melt at a median rate of about 4 K/ps and a chosen density, with springs against gas molecules, and the learned PET-MAD-S 1.6 annealed those. r²SCAN, in an earlier build of our DFT code, then aged each by keeping whichever of over 100 local disturbances lowered it, and r²SCAN+rVV10 relaxed it to zero stress. This record uses 2 of them.", "check_against_measurements": "This film and charge haven't been checked. In the method's main check, which it missed, singly charged ions' barriers in SiO₂ and As₂Se₃ were about a quarter too low. Six looser comparisons were from 56% too low to 31% too high, and four disputed or doubtful measurements were missed by factors of 2 to 9.", "known_errors": "Cells' barriers scatter by a median 21% of their mean. A missed chain leaves a barrier too high, and a missed site too low. Searched twice as hard from another seed, 11 barriers under 2.8 eV moved by a mean of 7% (37% at worst). Higher ones are usually too high: 11 moved by a mean of 12% (39% at worst), mostly downwards. The RPA, at r²SCAN's structures, differed from 113 full shells' barriers by a mean of 4%, and VASP's r²SCAN from 14 barriers by 1%. In cells four times as large, 9 barriers at charge +1 moved by a mean of 1.4%, and 3 other saddles weren't found again. Real films have rarer and deeper traps, and other defects, than a few small cells do.", "film_alone": {"atoms_in_a_cell": {"N": 20, "O": 50, "Si": 40}, "density_g_per_cm3": 2.5, "r²SCAN_permittivity_at_Γ_as_a_median_of_three_cells": {"static": 4.71, "optical": 2.55}, "gap_at_Γ_eV": {"r²SCAN": 4.7, "r²SCAN+rVV10": 4.6, "PBEsol": 4.09, "HSE06": 5.65, "DD-PBE0": 7.7}}, "definitions": "A cell's barrier is the highest top on the lowest chain of hops found that takes the guest from its lowest site to a site at least 10 Å away, and counts from the lowest site. The search, in r²SCAN, pulled the guest from the low sites in many directions, ran elastic bands between some of them, converged the saddles that mattered, and relaxed to both sides of each. The other methods were run only at the first site and r²SCAN's one or two highest tops, so they can miss their own highest. It's that atom's own barrier, with no field and no other defect. The charge is the whole cell's, and the barrier has no correction for its images. The film's strain energy is that of its atoms as they stand, with the guest taken away, over the untouched film. Its lasting change compares the last site with the first, each emptied and relaxed. Two of the film's atoms count as bonded up to 0.33 Å over their covalent radii's sum, unless both are Si, Ge, B or P and they share two or more N, O or C neighbours. A bond is listed as broken or made only if their distance also changes by over 0.5 Å, and a metal's contacts with metals, Si or Ge aren't listed.", "this_charge's_mean_energy_over_the_stablest_at_mid-gap_eV": {"r²SCAN": 0.0, "HSE06": 0.0}, "mean_barrier_eV": {"r²SCAN": 2.55, "r²SCAN+rVV10": 2.56, "PBEsol": 2.5, "HSE06": 2.61, "DD-PBE0": 2.6}, "methods_spread_percent_of_r²SCAN's": 4, "methods_agree_on_the_cells'_order": true, "rates": {"about": "log₁₀ of the rate a second of such a move, from each method's mean barrier, with an assumed prefactor of 10¹³ a second, no field, and the film and the charge unchanged. An error of 0.2 eV is 1.5 powers of ten at 400 °C.", "100 °C": {"r²SCAN": -21.4, "r²SCAN+rVV10": -21.6, "PBEsol": -20.8, "HSE06": -22.3, "DD-PBE0": -22.1, "r²SCAN's_slowest_and_fastest_cells": [-21.7, -21.2]}, "400 °C": {"r²SCAN": -6.1, "r²SCAN+rVV10": -6.2, "PBEsol": -5.7, "HSE06": -6.5, "DD-PBE0": -6.5, "r²SCAN's_slowest_and_fastest_cells": [-6.2, -6.0]}}, "by_cell": {"cell 1": {"search": "159 pulls and 10 bands met 55 sites and 5 converged saddles, in 4,584 force calls, of which the last 3,664 gained little or nothing.", "barrier_eV": {"r²SCAN": 2.53, "r²SCAN+rVV10": 2.52, "PBEsol": 2.39, "HSE06": 2.55, "DD-PBE0": 2.47, "r²SCAN in VASP 6.6.1": 2.54}, "r²SCAN": {"lowest_site": {"film's_bonds_changed": {"broken": {"Si–N": 1}, "made": {"Si–Si": 1}}, "neighbours_Å": "N 2.24, O 2.39, O 2.43, N 2.88", "guest's_Bader_charge_e": 1.65, "cell's_moment_μB": 0, "film's_strain_energy_eV": 5.8, "atoms_within_3.6_Å_of_the_guest_xyz": "N -0.44 -2.13 0.56; O 0.02 -0.42 2.35; O -2.14 0.91 -0.72; N -0.56 0.67 -2.74; Si -0.62 -1.97 2.24; O 2.72 1.43 0.52; O -2.87 -0.21 1.45; O 1.23 1.81 2.48; Si -2.26 0.91 -2.37; Si 1.16 0.36 3.20; Si -3.42 0.72 0.30; Si -1.52 -3.22 -0.10"}, "highest_top": {"distance_from_the_lowest_site_Å": 5.5, "film's_bonds_changed_since_then": "none", "neighbours_Å": "O 2.15, O 2.29, O 2.43, O 2.44, O 2.56, O 2.99", "cell's_moment_μB": 0, "film's_strain_energy_eV": 7.59, "atoms_within_3.6_Å_of_the_guest_xyz": "O 0.04 -1.81 1.16; O 0.17 1.55 -1.68; O 0.51 -2.04 -1.22; O -1.22 2.01 0.65; O -2.26 -0.73 0.96; Si -1.42 -1.83 1.86; O -2.24 1.10 -1.65; Si -1.01 0.98 -2.71; Si 0.74 -1.39 -2.66; O 3.07 -0.61 -0.48; Si 1.12 -2.95 0.47; O 1.83 -0.19 -2.62; Si 1.34 2.61 -1.32; N -0.78 -0.62 -3.09; Si -2.53 2.06 -0.38; N 1.17 3.12 0.31; Si -0.24 3.18 1.27; O 2.74 1.83 -1.26; Si 3.08 0.34 -1.75"}, "hops": [{"top_eV": 2.53, "neighbours_at_the_top_Å": "O 2.15, O 2.29, O 2.43, O 2.44, O 2.56, O 2.99", "next_site_eV": 1.5, "neighbours_there_Å": "O 2.34, O 2.40, O 2.40, O 2.64, N 2.80, O 2.97", "guest_moves_Å": 7.3, "film's_largest_move_Å": 0.4, "lesser_sites_passed": 1}, {"top_eV": 1.7, "neighbours_at_the_top_Å": "O 2.28, O 2.31, O 2.40, N 2.61", "next_site_eV": 0.71, "neighbours_there_Å": "O 2.32, O 2.33, O 2.35, O 2.80, N 2.86, O 2.93", "guest_moves_Å": 3.1, "film's_largest_move_Å": 0.3}], "film's_bonds_changed_at_the_end": "none", "lasting_change_in_the_film_eV": 0.0}}, "cell 2": {"search": "168 pulls and 13 bands met 54 sites and 13 converged saddles, in 5,272 force calls, of which the last 3,806 gained little or nothing.", "barrier_eV": {"r²SCAN": 2.57, "r²SCAN+rVV10": 2.6, "PBEsol": 2.61, "HSE06": 2.67, "DD-PBE0": 2.74}, "r²SCAN": {"lowest_site": {"film's_bonds_changed": {"broken": {"Si–N": 1}}, "neighbours_Å": "O 2.31, N 2.32, O 2.41, O 2.45, O 2.76", "guest's_Bader_charge_e": 1.65, "cell's_moment_μB": 0, "highest_filled_level": {"over_the_film's_valence_edge_eV": 1.6, "share_on_the_guest": 0.01}, "film's_strain_energy_eV": 4.64, "atoms_within_3.6_Å_of_the_guest_xyz": "O 1.13 2.01 -0.16; N -2.24 0.34 -0.52; O 0.65 1.00 2.09; O 1.72 -1.10 1.36; O 1.38 -2.28 -0.73; Si 1.80 -0.01 2.59; O -0.97 1.76 -2.47; Si 0.99 2.63 1.49; Si -2.41 1.56 -1.65; O -0.64 2.97 1.31; Si 2.56 -2.15 0.42; N 1.63 1.41 -2.67; O -1.54 -2.95 0.87; Si -3.38 -0.89 -0.41; Si 1.79 2.67 -1.48; N -0.35 -2.14 -2.84"}, "highest_top": {"distance_from_the_lowest_site_Å": 7.3, "film's_bonds_changed_since_then": {"broken": {"Si–N": 1}, "made": {"Si–Si": 1}}, "neighbours_Å": "O 2.35, O 2.43, O 2.53, O 2.62, N 2.78, O 2.82", "cell's_moment_μB": 0, "lowest_empty_level": {"over_the_film's_valence_edge_eV": 4.02, "share_on_the_guest": 0.6}, "film's_strain_energy_eV": 6.94, "atoms_within_3.6_Å_of_the_guest_xyz": "O 1.26 1.45 -1.34; O -0.23 -1.95 -1.44; O -1.03 1.01 -2.07; O 2.25 1.01 0.87; N 0.51 -2.46 1.18; O 1.04 -0.33 2.60; Si 1.83 2.34 -0.04; Si -0.50 -2.93 -0.12; Si 0.35 1.50 -2.69; N 0.42 3.10 0.60; Si 0.21 -1.76 2.69; O -2.24 2.44 -0.38; O -2.05 -2.75 0.18; Si 2.27 0.74 2.49; O -1.31 -1.26 2.99; Si -2.52 1.70 -1.82"}, "hops": [{"top_eV": 2.38, "neighbours_at_the_top_Å": "O 2.15, O 2.21, O 2.39, O 2.42, Si 2.60, N 2.62, N 2.67, O 2.77", "next_site_eV": 1.93, "neighbours_there_Å": "O 2.24, O 2.26, O 2.36, O 2.45, O 2.52, N 2.56, N 3.02", "guest_moves_Å": 3.9, "film's_largest_move_Å": 0.4}, {"top_eV": 2.25, "neighbours_at_the_top_Å": "O 2.25, O 2.34, N 2.41, O 2.48, O 2.56, O 2.82, O 2.84", "next_site_eV": 1.34, "neighbours_there_Å": "O 2.34, O 2.42, O 2.49, O 2.52, O 2.53, N 2.54, O 2.73", "guest_moves_Å": 2.6, "film's_largest_move_Å": 1.0}, {"top_eV": 2.57, "neighbours_at_the_top_Å": "O 2.35, O 2.43, O 2.53, O 2.62, N 2.78, O 2.82", "next_site_eV": 1.38, "neighbours_there_Å": "O 2.38, O 2.41, O 2.48, O 2.65, O 2.88", "guest_moves_Å": 5.1, "film's_largest_move_Å": 0.3}, {"top_eV": 1.65, "top_is": "a site with next to no barrier beside it", "neighbours_at_the_top_Å": "O 2.41, O 2.42, O 2.66, N 2.75, O 2.93, O 3.02", "next_site_eV": 1.65, "neighbours_there_Å": "O 2.41, O 2.42, O 2.66, N 2.75, O 2.93, O 3.02", "guest_moves_Å": 1.8, "film's_largest_move_Å": 0.2}], "film's_bonds_changed_at_the_end": {"broken": {"Si–N": 1}, "made": {"Si–Si": 1}}, "lasting_change_in_the_film_eV": 4.79}}}, "doubts": ["Some of these results are doubtful; see the notes after them."], "notes_on_the_results": {"doubts": ["In cell 2 the guest leaves the film damaged, so a lower way probably exists, which may be a collective one."]}, "run_times": ["further relaxations at one charge, in r²SCAN at the searches' cutoff, in our DFT code, 2 runs (111 atoms): 790 to 2,077 s each on 8 vCPUs (Intel Xeon).", "a stretch of the search for hops, in r²SCAN at the searches' cutoff, in our DFT code, 3 runs (111 atoms): 3,710 to 7,276 s each on 16 vCPUs (AMD EPYC, Intel Xeon).", "single points in r²SCAN, with the search for lower states, in our DFT code, 6 runs (110 to 111 atoms): 101 to 1,001 s each on 8 vCPUs (AMD EPYC, AMD EPYC 9755, Intel Xeon).", "single points in r²SCAN, then r²SCAN+rVV10, then PBEsol, with the search for lower states, in our DFT code, 5 runs (111 atoms): 54 to 101 s each on 8 vCPUs (AMD EPYC, AMD EPYC 9755).", "single points in HSE06, then DD-PBE0, with the search for lower states, in our DFT code, 5 runs (111 atoms): 14 to 15 s each on one H100.", "relaxations of the film with the guest taken out, in r²SCAN at the searches' cutoff, in our DFT code, 2 runs (110 atoms): 188 to 229 s each on 4 vCPUs (AMD EPYC)."]}